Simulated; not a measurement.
{"film": "hydrogenated amorphous carbon (a-C:H) with 36% H", "guest": "Na", "method": "Plane-wave PAW DFT in our DFT code, at Γ, in fixed periodic cells with one added atom of the guest. Many starts were proposed by a learned potential, and r²SCAN found every structure here, with a cutoff of 330 eV, coarse grids and a held total spin. Energies are single points at those structures, with a free spin and the program's search for lower electronic states, in r²SCAN, r²SCAN+rVV10 and PBEsol at 570 eV, and in HSE06 and DD-PBE0 at 510 eV. (The cutoffs are smooth, and the program's warnings quote their upper ends, 10% higher.) Another method may prefer another site, spin or path than r²SCAN's. DD-PBE0 is PBE0 with 1/ε∞ of exact exchange, here 0.27. A full shell with a wide gap was tested for a magnetic state only in r²SCAN. There is no spin–orbit coupling, and no thermal or zero-point term. A cell's highest filled and lowest empty Kohn–Sham levels are given where they lie at the guest, shifted for its images, which can put them outside the gap.", "cells": "The film is modelled by 5 periodic cells, with no surface, which were chosen from 12 for a low energy and a wide gap. Each was built from chosen groups, with no dangling bond, by Wooten, Winer and Weaire's bond switching on our own rough springs, at a chosen 1.75 g/cm³, so its chemistry is assumed, and a deposited film has more defects. The learned potential PET-MAD-S 1.6 then relaxed each, with or without a brief anneal, and kept whichever of 20 or more local disturbances lowered it, and r²SCAN+rVV10 relaxed it to zero stress. This record uses 2 of them.", "check_against_measurements": "We found no measured energy of solution or charge level to check these against. Ten ions' bonds in silica, two silicate glasses and As₂Se₃ were a mean of 3.7% from those in X-ray absorption, and mostly too long, which missed our mark of 3%. The measured ions have compensating charges nearby, which these lack, and six are in a glass of another composition.", "known_errors": "Cells scatter by a median 0.14 eV, and in 10 trials another seed's first search moved the stablest energy by a mean of 0.15 eV (each about 6% of a typical one), and at worst by 0.65 eV. In cells four times as large, 9 energies at charge +1 moved by a mean of 0.02 eV (about 1%), 16 at +2 by 0.10 eV (2%), and 10 at higher charges by 0.25 eV (5%), and at worst by 0.53 eV. About a tenth of charged sites have a potential that is centred away from the guest, and can be further off. VASP's r²SCAN, at the same structures, differed from 21 energies of solution by a mean of 0.04 eV (1.5%). A search twice as hard found a site over 0.1 eV lower for 16 of 81 charges, and ended that much higher for 3. Real films have rarer and deeper sites, and other defects, than a few small cells do, and their density may differ.", "film_alone": {"atoms_in_a_cell": {"C": 96, "H": 54}, "density_g_per_cm3": 1.75, "r²SCAN_permittivity_at_Γ_as_a_median_of_three_cells": {"static": 3.82, "optical": 3.73}, "gap_at_Γ_eV": {"r²SCAN": 2.42, "r²SCAN+rVV10": 2.41, "PBEsol": 2.22, "HSE06": 3.15, "DD-PBE0": 4.03}}, "definitions": "An energy of solution is that of moving one atom from its own crystal (bcc Na, relaxed in each semilocal method on a dense mesh), or from the vacuum, to the lowest site found in a cell. Any electrons go to or from the middle of that method's gap. A real contact sets another Fermi level, and each eV higher adds the charge × 1 eV, so a negative energy needn't mean that the metal dissolves. A charge is the whole cell's, and needn't be the guest's oxidation state. Its images are corrected by Kumagai and Oba's scheme. Charges from 0 to +1 were tried. A learned potential relaxed over 100 starts in a cell, in its voids and its bonds, and at each charge r²SCAN relaxed the lowest few and some others. The guest replaces no atom, so a slow reaction with the film could end lower. A charge has values only if r²SCAN leaves no loose electron, hole or spin in the film in at least half of the cells, though the film's own bonds may take up or give a pair of electrons. A level under 0 or over the gap lies in a band. Two of the film's atoms count as bonded up to 0.33 Å over their covalent radii's sum, unless both are Si, Ge, B or P and they share two or more N, O or C neighbours. A bond is listed as broken or made only if their distance also changes by over 0.5 Å, and a metal's contacts with metals, Si or Ge aren't listed.", "stablest_charge_at_mid-gap": {"r²SCAN": "+1", "r²SCAN+rVV10": "+1", "PBEsol": "+1", "HSE06": "+1", "DD-PBE0": "+1"}, "its_mean_energy_of_solution_eV": {"from_its_crystal": {"r²SCAN": 0.08, "r²SCAN+rVV10": -0.03, "PBEsol": 0.14}, "from_the_free_atom": {"r²SCAN": -0.99, "r²SCAN+rVV10": -1.16, "PBEsol": -1.02, "HSE06": -0.78, "DD-PBE0": -0.78}}, "references'_moments_μB": {"the_free_atom": 1.0}, "mean_charge_levels_over_the_valence_edge_eV": {"r²SCAN": {"+1/0": 1.55}, "r²SCAN+rVV10": {"+1/0": 1.54}, "PBEsol": {"+1/0": 1.51}, "HSE06": {"+1/0": 2.07}, "DD-PBE0": {"+1/0": 2.52}}, "methods_agree_on": {"the_stablest_charge": true, "the_sign_from_its_crystal": false, "the_sign_from_the_free_atom": true}, "by_charge": {"0": {"mean_from_its_crystal_eV": {"r²SCAN": 0.43, "r²SCAN+rVV10": 0.31, "PBEsol": 0.54}, "mean_from_the_free_atom_eV": {"r²SCAN": -0.65, "r²SCAN+rVV10": -0.83, "PBEsol": -0.61, "HSE06": -0.28, "DD-PBE0": -0.28}, "r²SCAN_lowest_sites": {"cell 1": {"from_its_crystal_eV": 0.5, "film's_bonds_changed": {"broken": {"C–H": 1}, "made": {"C–H": 1}}, "neighbours_Å": "H 2.37, H 2.38, C 2.43, H 2.49, H 2.50, C 2.80", "guest's_Bader_charge_e": 0.87, "cell's_moment_μB": 1.0, "guest's_Hirshfeld_moment_μB": 0.02, "highest_filled_level": {"over_the_film's_valence_edge_eV": 0.99, "share_on_the_guest": 0.05}, "lowest_empty_level": {"over_the_film's_valence_edge_eV": 2.06, "share_on_the_guest": 0.04}, "atoms_within_3.6_Å_of_the_guest_xyz": "H -0.65 1.37 -1.81; H 0.33 1.98 1.27; C -1.99 -0.31 1.35; H -1.17 -1.21 -1.84; H 0.08 -1.64 1.88; C -1.95 1.11 1.39; H 0.73 -2.61 0.32; C 1.31 0.37 2.44; C -1.72 1.15 -1.94; C 0.71 1.74 2.28; C -2.19 2.02 0.39; C -2.55 1.56 -0.97; H 2.83 -1.21 0.70; H 1.41 -0.31 -2.93; C -0.31 -1.51 2.90; H -0.15 -0.82 -3.18; C -1.17 -1.04 -2.92; C -1.76 -1.04 2.68; H -3.45 -0.71 -0.27; C -3.35 -0.78 0.82; H 0.82 1.44 -3.13; C 0.59 -0.41 3.50"}, "cell 2": {"from_its_crystal_eV": 0.36, "film's_bonds_changed": "none", "neighbours_Å": "H 2.33, C 2.53, C 2.60, C 2.62, C 2.96", "guest's_Bader_charge_e": 0.89, "cell's_moment_μB": 1.0, "guest's_Hirshfeld_moment_μB": 0.01, "atoms_within_3.6_Å_of_the_guest_xyz": "H 0.16 2.08 1.04; C -1.67 -1.72 0.80; C -1.35 -2.16 -0.50; C -1.38 -0.34 -2.20; H -0.44 0.79 2.50; C 0.12 2.70 0.14; C -2.59 -0.66 1.23; C -2.77 0.92 -0.50; H -0.56 -2.90 -0.57; C -2.34 1.97 0.22; C -1.89 -1.70 -1.83; C -0.98 -2.26 1.95; H 2.35 0.17 -2.12; C -2.40 0.71 -1.94; C -0.49 -0.07 -3.14; C -1.11 0.07 3.04; C -1.32 2.95 -0.36; C -0.64 -1.37 2.91; C -2.47 0.08 2.38; C 1.25 3.37 -0.14"}}}, "+1": {"mean_from_its_crystal_eV": {"r²SCAN": 0.08, "r²SCAN+rVV10": -0.03, "PBEsol": 0.14}, "mean_from_the_free_atom_eV": {"r²SCAN": -0.99, "r²SCAN+rVV10": -1.16, "PBEsol": -1.02, "HSE06": -0.78, "DD-PBE0": -0.78}, "r²SCAN_lowest_sites": {"cell 1": {"from_its_crystal_eV": 0.1, "charge_correction_in_that_eV": 0.49, "film's_bonds_changed": "none", "neighbours_Å": "H 2.14, C 2.54, C 2.57, C 2.57", "guest's_Bader_charge_e": 0.87, "cell's_moment_μB": 0, "atoms_within_3.6_Å_of_the_guest_xyz": "H -0.76 1.98 0.31; C 1.49 -0.16 -2.05; C -1.77 -0.77 -1.70; C 0.37 -1.87 1.73; C 1.17 -2.31 0.75; H -1.30 -0.20 2.37; C -1.07 0.21 -2.50; H 1.87 1.96 0.40; H -0.70 -2.07 1.66; H -2.34 1.05 1.39; C -2.80 -0.29 -0.82; H 1.99 0.80 -2.01; C 0.25 -0.36 -2.93; C 2.08 -1.30 -1.67; C -1.24 -2.00 -1.95; C -0.74 3.07 0.21; H 2.24 -2.15 0.88; C 0.81 -3.19 -0.45; H -3.19 -0.93 -0.03; H 1.36 2.26 2.07; C 1.20 -2.52 -1.88; H 0.26 2.38 -2.39; C 0.02 -1.92 -2.79; C 0.93 -1.32 3.02; C 1.71 2.75 1.16; C -3.20 1.00 -0.90; H 0.89 0.83 3.33; C -1.14 0.20 3.37"}, "cell 2": {"from_its_crystal_eV": 0.07, "charge_correction_in_that_eV": 0.51, "film's_bonds_changed": "none", "neighbours_Å": "H 2.35, C 2.58, C 2.70, C 2.73", "guest's_Bader_charge_e": 0.89, "cell's_moment_μB": 0, "atoms_within_3.6_Å_of_the_guest_xyz": "H -0.01 2.01 1.21; C -1.54 -0.44 -2.03; C -0.04 2.61 0.30; C -1.52 -2.22 -0.30; C -1.82 -1.80 0.97; H -0.64 0.70 2.65; H 2.19 0.09 -1.97; C -0.65 -0.17 -2.98; C -2.94 0.83 -0.34; H -0.74 -2.97 -0.36; C -2.50 1.88 0.37; C -2.77 -0.74 1.39; C -2.05 -1.79 -1.65; C -2.57 0.62 -1.78; C -1.48 2.86 -0.21; C -1.13 -2.36 2.14; C -1.28 -0.03 3.20; C 1.10 3.27 0.02; C -0.77 -1.45 3.06; H 1.54 -2.14 -2.43"}}}}, "doubts": ["Some of these results are doubtful; see the notes after them."], "notes_on_the_results": {"doubts": ["At charge 0 in cell 2, in r²SCAN, r²SCAN+rVV10 and PBEsol, an electron lies in the film, away from the guest."]}, "run_times": ["the guest's starting places, by geometry alone, 2 runs: 19 s each on 4 vCPUs (AMD EPYC).", "relaxations with a learned potential, and not DFT, 8 runs (151 atoms): 8 to 50 s each on one shared H100.", "relaxations at each charge, in r²SCAN at the searches' cutoff, in our DFT code, 2 runs (151 atoms): 489 to 580 s each on 8 vCPUs (AMD EPYC).", "single points in r²SCAN, then r²SCAN+rVV10, then PBEsol, with the search for lower states, in our DFT code, 6 runs (150 to 151 atoms): 64 to 217 s each on 8 vCPUs (AMD EPYC, AMD EPYC 9755).", "single points in HSE06, then DD-PBE0, with the search for lower states, in our DFT code, 4 runs (150 to 151 atoms): 14 to 41 s each on one H200.", "relaxations at each charge, in r²SCAN at the searches' cutoff, in our DFT code (151 atoms): 39 s on 4 vCPUs (Intel Xeon).", "single points in HSE06, then DD-PBE0, with the search for lower states, in our DFT code (151 atoms): 12 s on one H100.", "relaxations of the film with the guest taken out, in r²SCAN at the searches' cutoff, in our DFT code, 2 runs (150 atoms): 158 to 159 s each on 4 vCPUs (Intel Xeon).", "single points in r²SCAN, with the search for lower states, in our DFT code (150 atoms): 256 s on 8 vCPUs (Intel Xeon).", "single points in HSE06, then DD-PBE0, with the search for lower states, in our DFT code (151 atoms): 250 s on 16 vCPUs (Intel Xeon).", "the free atom in r²SCAN, in our DFT code (1 atoms): 24 s on 8 vCPUs (AMD EPYC).", "the free atom in r²SCAN+rVV10, in our DFT code (1 atoms): 30 s on 8 vCPUs (AMD EPYC).", "the free atom in PBEsol, in our DFT code (1 atoms): 10 s on 8 vCPUs (AMD EPYC).", "the free atom in HSE06, in our DFT code (1 atoms): 23 s on 8 vCPUs (AMD EPYC).", "the free atom in DD-PBE0, in our DFT code (1 atoms): 23 s on 8 vCPUs (AMD EPYC).", "the guest's own crystal, relaxed in r²SCAN, in our DFT code (1 atoms): 10 s on 8 vCPUs (AMD EPYC).", "the guest's own crystal, relaxed in r²SCAN+rVV10, in our DFT code (1 atoms): 10 s on 8 vCPUs (AMD EPYC).", "the guest's own crystal, relaxed in PBEsol, in our DFT code (1 atoms): 8 s on 8 vCPUs (AMD EPYC)."]}